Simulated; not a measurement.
{"formula": "CsMgMnCl6", "space_group": "C2", "property": "orbital make-up of the electronic states", "method": {"name": "r²SCAN+U+rVV10 (U = 1.7 eV on Mn), with Löwdin's projections of the states", "program": "our DFT code", "known_error": "In our tests on eleven compounds of Cr to Ni, VASP's U, which acts on other orbitals than our DFT code's, gave the d states 1 to 9 points more of the valence edge, in one made the lowest empty state another band's, and moved the d states' centre up by up to 0.4 eV and the anion's p down by up to 0.6 in the five where those were compared, while another choice of orbitals often changes a share by 10 to 60% of itself."}, "notes": ["Our DFT code projects the states on free atoms' orbitals, made orthogonal by Löwdin's method, and our own script averages over energy, so counts and shares are approximate.", "A shell's centre is the mean energy of the middle 80% of its filled states, over all its element's atoms, and its marks are the means around their 10% and 90% points. Its count includes its share of the bonds, so a formally empty shell has one too.", "Energies are from the valence-band top, and states are counted down to −12 eV, or −17 for Cs 5p and Cl 3p. A shell may have gaps between its marks, so its centre is a mean and needn't be a level. Weight in a distant band can pull a mark far out, and the centre too.", "The U lowers the filled states of the shell that it acts on and raises the empty ones, so these figures depend on its size.", "The shares of the highest filled and the lowest empty state are means over any states that are degenerate with them. Those within 0.3 eV can differ, since a flatter band nearby can outweigh that state.", "The rest of the states lies in shells that aren't named, such as most elements' outer s, or in no orbital, as between the atoms. Most metals' empty p shells aren't projected on, so their neighbours' counts and shares take in part of that weight.", "The empty d shell of Cs isn't projected on, so the other atoms' shares take in part of that weight.", "These states are calculated without spin–orbit coupling, which would split Cs 5p.", "The remaining notes are on the crystal's structure and ground state.", "In our tests on five chlorides and bromides, the gap in r²SCAN with a U was up to 1.5 eV too narrow.", "r²SCAN+U+rVV10 can choose the wrong magnetic order, or give one to a crystal that really has none."], "caution": "The crystal's structure or ground state is in some doubt; see the notes after the results.", "structure": {"cell": {"a": 6.513, "b": 10.634, "c": 7.801, "beta": 92.74}, "sites": [["Cs", "2a", 0, 0, 0], ["Mg", "2b", 0, 0.668, 0.5], ["Mn", "2b", 0, 0.3226, 0.5], ["Cl", "4c", 0.1339, 0.4814, 0.6741], ["Cl", "4c", 0.1773, 0.1734, 0.6675], ["Cl", "4c", 0.1901, 0.8054, 0.6963]], "relaxed_in": "r²SCAN+U+rVV10 (U = 1.7 eV on Mn)", "starting_structure": "a calculated one from the Alexandria database"}, "values": {"filled_shells": {"Cs 5p": {"electrons_per_atom": 6.0, "centre_eV": -6.58, "lower_mark_eV": -6.6, "upper_mark_eV": -6.2}, "Mn 3d": {"electrons_per_atom": 5.0, "centre_eV": -3.76, "lower_mark_eV": -4.8, "upper_mark_eV": -1.5}, "Cl 3p": {"electrons_per_atom": 5.6, "centre_eV": -2.02, "lower_mark_eV": -3.8, "upper_mark_eV": -0.9}}, "shares_within_0.3_eV_of_the_valence_band_top_percent": {"Cl 3p": 76, "Mn 3d": 22, "the rest": 2}, "shares_within_0.3_eV_of_the_conduction_band_bottom_percent": {"Cl 3p": 58, "Mn 3d": 39, "the rest": 3}, "shares_of_the_highest_filled_state_percent": {"Cl 3p": 77, "Mn 3d": 22, "the rest": 2}, "shares_of_the_lowest_empty_state_percent": {"Cl 3p": 57, "Mn 3d": 40, "the rest": 4}, "other_spins_edge_below_the_valence_band_top_eV": 0.65, "other_spins_edge_above_the_conduction_band_bottom_eV": 2.61, "top_and_bottom_have_opposite_spins": false}, "ground_state": {"method": "r²SCAN+U+rVV10", "program": "our DFT code", "energy_above_hull_meV_per_atom": 52, "magnetic_order": "ferromagnetic", "kind_of_order_is_decided_in_this_method": false}, "notes_on_the_results": {"notes": ["The highest energy at which Cs 5p holds most of the states is −6.49 eV, and the next band begins 1.55 eV above that.", "The remaining notes are on the crystal's structure and ground state.", "The magnetic order is undecided, since the lowest states are too close to rank with confidence.", "The electrons with a U may settle in several states, and this is the lowest that a search found in this cell."]}, "run_times": {"this_property": ["Our DFT code, r²SCAN+U+rVV10 single point with density of states (9 atoms, 144 k-points, 700-point k-mesh for the density of states, spin-polarised): 2.1 min on 16 vCPUs (Intel Xeon)."]}}